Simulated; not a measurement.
{"formula": "BaNb2N4", "space_group": "Cc", "property": "surface energy and band edges", "of": {"face": "(0 2 1)", "terminations": ["NbN, with N at 0.27 Å beneath it as cut", "NbN2, with 2 N at 1.06 Å beneath it as cut"]}, "method": {"name": "r²SCAN on a slab", "program": "dft"}, "notes": ["The slab's two sides differ, so its energy and stress are their means, and any pair of numbers is in the order of the terminations.", "The slab is bare and stoichiometric. A learned potential (PET-OMat) chose its cut.", "The remaining notes are on the crystal's structure and ground state.", "The gap in r²SCAN is typically 20 to 30% too narrow, by our tests."], "caution": "Some of these results are doubtful; see the notes after them.", "structure": {"cell": {"a": 8.488, "b": 13.974, "c": 6.138, "beta": 131.95}, "sites": [["Ba", "4a", 0, 0.1119, 0], ["Nb", "4a", 0.0862, 0.434, 0.7218], ["Nb", "4a", 0.2708, 0.2239, 0.7625], ["N", "4a", 0.0292, 0.2394, 0.3504], ["N", "4a", 0.197, 0.4816, 0.5495], ["N", "4a", 0.2236, 0.3169, 0.9425], ["N", "4a", 0.2859, 0.0954, 0.912]], "relaxed_in": "r²SCAN", "starting_structure": "a calculated one from the Alexandria database", "slab": {"atoms": 70, "thickness_A": 19.1, "surface_cell": {"a": 8.35, "b": 8.49, "gamma": 91.0}}}, "values": {"mean_surface_energy_J_per_m2": null, "ionisation_energy_eV": null, "electron_affinity_eV": null}, "ground_state": {"method": "r²SCAN", "program": "dft", "energy_above_hull_meV_per_atom": 39, "magnetic_order": "none"}, "notes_on_the_results": {"notes": ["As cut, the slab has an electric field inside, from a polar cut or from charge that passes between its sides, and it wasn't relaxed. Another termination of this face needn't have one. Such a field tilts a slab's levels, and makes its energy depend on its thickness. So its figures are unreliable, and none is given as a value.", "The cut breaks 4.2 Ba–N (2.67 to 2.84 Å) and 4.2 Nb–N (1.93 to 1.95 Å) bonds per nm², besides 1.4 Ba–N (3.53 Å) contacts, for the two new faces together.", "The remaining notes are on the crystal's structure and ground state.", "The crystal lies 39 meV per atom above another structure of this formula, one from the Materials Project in space group Pa-3."], "on_the_method": {"known_error": "None applies, since it gives no value."}}, "run_times": {"this_property": ["The learned potential PET-OMat, first guess at the structure, which DFT may not use (14 atoms): 9 s on 4 vCPUs (Intel Xeon).", "The learned potential PET-OMat, screening and relaxations of candidate slabs, 5 runs (at most 128 atoms): from 89 s (1 face) to 6.8 min (12 faces) on 16 vCPUs, summing to 15 min.", "r²SCAN single point, 19 runs: from 8 s (28 atoms, 16 k-points, cell with vacuum) to 3.4 min (28 atoms, 432 k-points) on 16 vCPUs, summing to 24 min.", "r²SCAN single point, 6 runs: from 9 s (28 atoms, 4 k-points, cell with vacuum) to 15 s (14 atoms, 63 k-points) on 4 vCPUs (AMD EPYC), summing to 73 s.", "r²SCAN relaxation in a fixed cell, 2 runs (9 k-points, cell with vacuum): 20 s (28 atoms, 6 steps) and 37 s (42 atoms, 7 steps) on 16 vCPUs (Intel Xeon).", "r²SCAN single point with band energies (42 atoms, 16 k-points, bands at 20 k-points, cell with vacuum): 30 s on 16 vCPUs (AMD EPYC).", "r²SCAN single point with band energies, 2 runs (14 atoms, bands at 1 k-point): 7 s (45 k-points) and 7 s (36 k-points) on 4 vCPUs (AMD EPYC).", "HSE06 single point with band energies (14 atoms, 45 k-points, bands at 2 k-points): 28 s on 16 vCPUs (Intel Xeon).", "HSE06 single point (28 atoms, 4 k-points, cell with vacuum): 13 s on 16 vCPUs (AMD EPYC).", "Together these used 11 vCPU-hours.", "These runs were for 7 cuts of its faces together."]}}